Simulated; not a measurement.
{"formula": "NiIrB", "space_group": "Fdd2", "property": "magnetic moments under pressure", "method": {"name": "r²SCAN, from cells of slightly less and more volume with the shape and atoms relaxed, at 0 K", "program": "dft", "known_error": "In our tests of r²SCAN on three strongly magnetic metals, the net moment's fall with pressure was within 12% of the measured one in two of them, but three times too small in YFe₂, and in 29 crystals whose d ln m/d ln V was 1 or more, another meta-GGA found no magnetic order in half, and typically differed by a factor of two in the rest."}, "notes": ["The values leave out spin–orbit coupling."], "caution": "The crystal's structure or ground state is in some doubt; see the notes after the results.", "values": {"log_moment_slope_with_log_volume": 13.3, "hydrostatic_bulk_modulus_GPa": 230}, "structure": {"cell": {"a": 8.402, "b": 9.746, "c": 6.524}, "sites": [["Ni", "16b", 0.0746, 0.1143, 0], ["Ir", "16b", 0.0272, 0.1356, 0.4266], ["B", "16b", 0.0483, 0.2217, 0.7108]], "relaxed_in": "r²SCAN", "starting_structure": "a calculated one, made by putting other elements into a structure from the Materials Project or the Crystallography Open Database and relaxing it with the learned potential PET-OMat"}, "ground_state": {"method": "r²SCAN", "program": "dft", "energy_above_hull_meV_per_atom": 24, "magnetic_order": "ferromagnetic", "kind_of_order_is_decided_in_this_method": false}, "notes_on_the_results": {"notes": ["With 2% less and more volume (steps of 0.02 in ln V), and the shape and atoms relaxed, in the same magnetic order, the pressure changes by +4.82 and −4.37 GPa, which is a bulk modulus of 230 GPa. Each 1% of volume changes a by 0.29%, b by 0.47% and c by 0.24%.", "The integral of the spin density's size, which is 0.15 μB per atom, changes by −29.15% when squeezed and by +24.06% when stretched, so d ln m/d ln V is 13.30. The net moment changes by −0.103 and +0.085 μB per formula unit.", "The remaining notes are on the crystal's structure and ground state.", "The magnetic order is undecided, since the lowest states are too close to rank with confidence. DFT often gives a metal weak moments that the real one lacks, so this one's may not be real."]}, "run_times": {"this_property": ["r²SCAN relaxation in a fixed cell, 7 runs (12 atoms, 720 k-points, spin-polarised): from 51 s (3 steps) to 99 s (5 steps) on 16 vCPUs, summing to 8.4 min."]}}